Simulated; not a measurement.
{"formula": "La4MgNi2", "space_group": "Cc", "property": "electric field gradients and quadrupole couplings", "method": {"name": "r²SCAN", "program": "our DFT code", "known_error": "In our tests on 74 crystals, 83 quadrupole couplings of various elements lay typically 10% from the measured ones, and within 25% four times in five, though small ones can be far off."}, "notes": ["The gradients are for atoms at rest. Vzz is the tensor's principal value of largest size. A coupling is the size of eQVzz/h, for the isotope's tabulated quadrupole moment Q (Stone, IAEA, INDC(NDS)-0833, 2021). A site's number counts its element's sites in the structure's order."], "caution": "Some of these results are doubtful; see the notes after them.", "values": {"sites": {"La1": {"Vzz_1e21_V_per_m2": 7.54, "asymmetry": 0.73, "Vzz_axis": "at 14° to its shortest bond (to Ni)", "isotope": "139La", "quadrupole_coupling_size_MHz": 37.6, "highest_NQR_line_MHz": 7.6}, "La2": {"Vzz_1e21_V_per_m2": 7.68, "asymmetry": 0.79, "Vzz_axis": "at 39° to its shortest bond (to Ni)", "isotope": "139La", "quadrupole_coupling_size_MHz": 38.2, "highest_NQR_line_MHz": 7.64}, "La3": {"Vzz_1e21_V_per_m2": -7.54, "asymmetry": 0.43, "Vzz_axis": "at 74° to its shortest bond (to Ni)", "isotope": "139La", "quadrupole_coupling_size_MHz": 37.6, "highest_NQR_line_MHz": 7.9}, "La4": {"Vzz_1e21_V_per_m2": -11.2, "asymmetry": 0.59, "Vzz_axis": "at 77° to its shortest bond (to Ni)", "isotope": "139La", "quadrupole_coupling_size_MHz": 55.9, "highest_NQR_line_MHz": 11.5}, "Mg": {"Vzz_1e21_V_per_m2": -0.68, "asymmetry": 0.97, "isotope": "25Mg", "quadrupole_coupling_size_MHz": 3.26, "highest_NQR_line_MHz": 0.867}, "Ni1": {"Vzz_1e21_V_per_m2": 6.44, "asymmetry": 0.58, "isotope": "61Ni", "quadrupole_coupling_size_MHz": 25.2, "highest_NQR_line_MHz": 13.3}, "Ni2": {"Vzz_1e21_V_per_m2": 10.4, "asymmetry": 0.23, "isotope": "61Ni", "quadrupole_coupling_size_MHz": 40.7, "highest_NQR_line_MHz": 20.5}}}, "structure": {"cell": {"a": 8.529, "b": 16.187, "c": 7, "beta": 127.05}, "sites": [["La", "4a", 0, 0.0197, 0], ["La", "4a", 0.0012, 0.4199, 0.6602], ["La", "4a", 0.2806, 0.2879, 0.2365], ["La", "4a", 0.4337, 0.2865, 0.867], ["Mg", "4a", 0.3627, 0.1134, 0.5798], ["Ni", "4a", 0.129, 0.1555, 0.8119], ["Ni", "4a", 0.2119, 0.4113, 0.4981]], "relaxed_in": "r²SCAN", "starting_structure": "a calculated one from the Alexandria database"}, "ground_state": {"method": "r²SCAN", "program": "our DFT code", "energy_above_hull_meV_per_atom": 71, "magnetic_order": "none"}, "notes_on_the_results": {"notes": ["The gradient at Ni1 and Ni2 is less sure than the known error says. In our repeats of gradients over 0.3 × 10²¹ V/m² that passed our other checks, our DFT code's and VASP's sizes differed by over a quarter at 17 of 48 sites of Ni and 12 of 44 of Ir, against 4% of all others.", "At Mg, Ni1 and Ni2, a coarser mesh of k-points may change the gradient by up to a quarter, or by 0.04 × 10²¹ V/m² where it is small.", "Where the asymmetry is near 1, Vzz's sign and axis say little."]}, "run_times": {"this_property": ["Our DFT code, r²SCAN single point with electric field gradients, 2 runs (14 atoms): 58 s (245 k-points) and 2.0 min (480 k-points) on 16 vCPUs (Intel Xeon)."]}}